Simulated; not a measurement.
{"property": "core-level binding energies and their shifts (XPS)", "surface": "bare InP(110)", "species": "RuO4 (ruthenium tetroxide), adsorbed whole. 2 of its O are each bonded to 1 P of the surface; 2 of its O are each bonded to 1 In of the surface.", "structure_from": "r²SCAN+rVV10 in our DFT code relaxed it, after a search with a learned potential. It's the lowest structure found in which the adsorbate stays whole, but the search also met a lower product of a reaction. In that functional it lies at -2.71 eV from the clean slab and the free adsorbate.", "series": ["Core levels after adsorption of compounds of Ru on bare InP(110), changing the ligands", "Core levels after adsorption of RuO4 on the bare (110) faces of zinc-blende semiconductors, changing the compound"], "slab": "The slab was cut from the bulk crystal, with 5 atomic layers and a bare, relaxed back. The lowest 2 are held. Here its cell has 30 In, 30 P, Ru and 4 O in all, on 1.47 nm², which makes 0.68 of the added species per nm².", "definition": "A binding energy is the energy that takes one electron out of that atom's core shell, with the other electrons relaxed and the nuclei held, as in the main line of an X-ray photoelectron spectrum (XPS). It counts from the clean face's vacuum level, with the substrate's own lines held where they are on the clean face, as spectra are aligned in practice. A measured spectrum counts from the sample's Fermi level, and so lies several eV lower, so it's the distances between the lines here, the substrate's included, that compare with one. A shift is this line less the other, so that a positive one is a higher binding energy. Its initial-state part is the change in the depth of the shell's Kohn–Sham level without a hole, and its final-state part is the rest, which is negative where the hole is better screened. Satellites, multiplets and vibrations are left out.", "method": "Plane-wave PAW DFT in VASP 6.6.1, in r²SCAN, HSE06 and PBEsol, all on that one structure, with a cutoff of 450 eV, real-space projectors, Gaussian smearing of 0.05 eV, a shifted 2×2 mesh, and the Coulomb kernel cut off across the vacuum. The PAW files are In_d, P_GW, Ru and O. Each energy is the difference of two self-consistent total energies, with and without the hole (ΔSCF). The hole is spherical and has no spin, and the rest of the core is frozen. The runs have no spin. The electron leaves the slab. Our own classical correction turns the thin slab, with a hole in every cell, into a thick solid with one hole. It treats the hole as a charge in a layered dielectric (after Komsa and Pasquarello, Phys. Rev. Lett. 110, 095505, 2013), whose permittivity is the slab's own answer to a field in r²SCAN. With a hole the bands' fillings are held, with few or no empty bands, so VASP's warnings of too few bands and of their order are expected. The energy is minimised until a step gains under 3 meV, or for at most 16 steps (twice, if those still gain over 30), in PBEsol from the ground state's orbitals, and then in each other functional from the last one's. That aims at the state which grows out of the ground state, though where the hole pulls an empty level down, electrons can drift into it. HSE06 took one point of that mesh, plus r²SCAN's change from there to the whole mesh. Charges are Bader's, from critic2, and count the hole's own. They're only a rough guide to a shift, since a hole makes its atom's basin swell, and the border between two atoms of one element moves easily. So a species' gain of Bader electrons overstates what the hole draws from the slab, most of all where its atom is bonded to the surface. A bond here is a distance within about 0.4 Å of the sum of two covalent radii.", "scale": "The calculation gives only differences, so each functional is made to match one measured line of each element, which no shift depends on: Ru 3d5/2 at 280 eV from the Fermi level in ruthenium (as given by the X-Ray Data Booklet), with HSE06 made to match r²SCAN on RuCp2 gas instead; O 1s at 539.9 eV in H2O gas (as given by Ozaki et al., 2016); In 3d5/2 at 443.9 eV from the Fermi level in indium (as given by the X-Ray Data Booklet), with HSE06 made to match r²SCAN on InMe3 gas instead; P 2p3/2 at 137.04 eV in PH3 gas (our estimate from the 136.87 eV of Perry et al., 1974, on a later calibration). ", "known_errors": "Our lab check was on bare and ended faces of Si, Ge, diamond and SiC, small organic molecules on Si and Ge, and bare III–V faces. r²SCAN missed 31 measured shifts between two lines of one element in one sample by 0.12 eV on average, or 25% of their mean size (HSE06 by 0.12 eV and PBEsol by 0.14 eV), and by 0.6 at most, and had the right sign in 24 of the 25 of 0.2 eV or more. It missed 6 distances between lines of unlike elements by 0.17 eV on average, or 0.06% (HSE06 by 0.16 eV and PBEsol by 0.24 eV), and by 0.3 at most. In a change of those from one species or surface to another it missed by 0.23 eV, or 25% of the changes' mean size. That met our own marks. It had no case like this one, with such a species on this sort of substrate, so these values' errors may be larger. A transition metal's own line in a compound is less sure: r²SCAN missed 6 measured shifts of Ti, Cr, Fe and Co between gases by 0.45 eV on average, or 18% (HSE06 by 0.30 eV). The scale of Ru and In is set in a metallic crystal, and carries over to other materials less well. On such scales r²SCAN's binding energies of gases were off from measurements by -0.1 to +0.1 eV for Sn, -1.2 to -0.3 eV for Ti, -1.1 to -0.3 eV for Cr, +0.3 to +0.4 eV for Fe and +0.2 to +0.9 eV for Co (at most 0.3%), and no other element was tested. A distance between such a line and another element's has that error too, and shifts between like compounds should be surer. On the molecules by which we chose the PAW files, r²SCAN's shifts differed on average from those of all-electron PySCF, whose whole core relaxes, by 0.34 eV for Ru (5%; 3 molecules; 0.07 eV in the final-state part alone), 0.03 eV for O (2%; 8 molecules; 0.05 eV in the final-state part alone), 0.04 eV for In (2%; 3 molecules; 0.08 eV in the final-state part alone) and 0.25 eV for P (7%; 6 molecules; 0.10 eV in the final-state part alone). In tests on a few insulators and semiconductors, a line moved by 0.03 eV on average and 0.16 at most with the holes twice as far apart, at the same coverage (21 holes, in PBEsol); by 0.03 eV on average and 0.10 at most with a thicker slab (9 holes, in PBEsol); by 0.01 eV on average and 0.08 at most with a finer k-mesh (15 holes, in PBEsol); by 0.03 eV on average and 0.13 at most with a cutoff of 600 eV and exact projectors (9 holes, in r²SCAN). Between our thin slabs of one compound, the distance of the substrate's own lines from each other varies by up to about 0.4 eV (0.7 in SrTiO₃). No shift of a surface species from a free molecule was checked against measurements, and such a one also has the error of the face's vacuum level. The lines are for this coverage, and include the field of the species in the other cells. In three PBEsol tests outside metals, a quarter of the coverage moved a line by 0.14 to 0.37 eV, or 14 to 27% of the species' change to the vacuum level. A line also depends on its structure: bonds 0.02 Å shorter moved one molecule's Hf 4f by 0.22 eV.", "doubts_on_the_structure": ["It counts as whole, but has 2 Ru–O bonds stretched by over 18%, and so has gone part of the way to a reaction."], "substrate": {"about": "Its own lines are of a hole on one atom near the clean slab's middle, which is only 4 Å under its outermost atoms, moved by their initial-state shifts to the mean of that element's atoms there.", "binding_energy_eV": {"In 3d5/2": {"r²SCAN": 449.21, "HSE06": 449.18, "PBEsol": 449.12}, "P 2p3/2": {"r²SCAN": 133.32, "HSE06": 133.34, "PBEsol": 133.51}}, "electronic_permittivity_in_the_slab's_middle_in_r²SCAN": 10.2, "change_of_the_vacuum_level_from_the_clean_face's_in_r²SCAN_eV": 0.41}, "lines": [{"line": "Ru 3d5/2", "atom": "Ru1", "which_is": "Ru in RuO4, bonded to 4 O", "atoms_like_it_with_itself": 1, "bond_lengths_ang": {"O": [1.74, 1.74, 2.1, 2.1]}, "height_over_the_clean_face's_outermost_heavy_atom_ang": 1.4, "doubt": "Its energy was slow to settle, probably as electrons drifted into a level that the hole pulls down. So every functional's value may include some or all of that transfer, and a measured line may be split, or lie higher. ", "binding_energy_eV": {"r²SCAN": 286.94, "HSE06": 287.41, "PBEsol": 286.46}, "shifts": [{"from": "free RuO4's Ru bonded to 4 O", "eV": {"r²SCAN": -8.71, "HSE06": -8.8, "PBEsol": -8.39}, "initial-state_part_in_r²SCAN_eV": -5.27, "final-state_part_in_r²SCAN_eV": -3.44}], "in_r²SCAN": {"bader_charge_without_and_with_the_hole_e": [1.44, 1.18], "species'_gain_of_bader_electrons_with_the_hole": 0.77, "correction_for_the_hole's_images_already_included_eV": 1.98}}, {"line": "O 1s", "atom": "O2", "which_is": "O in RuO4, bonded to Ru, and to In of the surface", "atoms_like_it_with_itself": 2, "bond_lengths_ang": {"Ru": [1.74], "surface In": [2.23]}, "height_over_the_clean_face's_outermost_heavy_atom_ang": 1.6, "doubt": "Its energy was slow to settle, probably as electrons drifted into a level that the hole pulls down. So every functional's value may include some or all of that transfer, and a measured line may be split, or lie higher. ", "binding_energy_eV": {"r²SCAN": 534.9, "HSE06": 534.9, "PBEsol": 535.08}, "shifts": [{"from": "free RuO4's O bonded to Ru", "eV": {"r²SCAN": -4.41, "HSE06": -4.48, "PBEsol": -4.33}, "initial-state_part_in_r²SCAN_eV": -1.79, "final-state_part_in_r²SCAN_eV": -2.62}], "in_r²SCAN": {"bader_charge_without_and_with_the_hole_e": [-0.82, -0.6], "species'_gain_of_bader_electrons_with_the_hole": 0.56, "range_of_the_like_atoms'_initial-state_shifts_from_this_one_eV": [0.0, 0.05], "correction_for_the_hole's_images_already_included_eV": 2.09}}, {"line": "O 1s", "atom": "O3", "which_is": "O in RuO4, bonded to Ru, and to P of the surface", "atoms_like_it_with_itself": 2, "bond_lengths_ang": {"Ru": [2.1], "surface P": [1.58]}, "height_over_the_clean_face's_outermost_heavy_atom_ang": 1.1, "binding_energy_eV": {"r²SCAN": 535.03, "HSE06": 534.93, "PBEsol": 535.17}, "shifts": [{"from": "free RuO4's O bonded to Ru", "eV": {"r²SCAN": -4.28, "HSE06": -4.45, "PBEsol": -4.24}, "initial-state_part_in_r²SCAN_eV": -2.52, "final-state_part_in_r²SCAN_eV": -1.76}], "in_r²SCAN": {"bader_charge_without_and_with_the_hole_e": [-1.31, -0.83], "species'_gain_of_bader_electrons_with_the_hole": 0.4, "correction_for_the_hole's_images_already_included_eV": 2.08}}, {"line": "In 3d5/2", "atom": "In4", "which_is": "surface In bonded to 3 P, and to O of the species", "atoms_like_it_with_itself": 1, "bond_lengths_ang": {"P": [2.54, 2.55, 2.55], "species O": [2.17]}, "height_over_the_clean_face's_outermost_heavy_atom_ang": -0.4, "binding_energy_eV": {"r²SCAN": 449.03, "HSE06": 449.0, "PBEsol": 448.96}, "shifts": [{"from": "the substrate's own line", "eV": {"r²SCAN": -0.18, "HSE06": -0.18, "PBEsol": -0.16}, "initial-state_part_in_r²SCAN_eV": -0.42, "final-state_part_in_r²SCAN_eV": 0.24}], "in_r²SCAN": {"bader_charge_without_and_with_the_hole_e": [1.08, 1.27], "correction_for_the_hole's_images_already_included_eV": 1.96}}, {"line": "In 3d5/2", "atom": "In5", "which_is": "surface In bonded to 3 P, and to O of the species", "atoms_like_it_with_itself": 1, "bond_lengths_ang": {"P": [2.52, 2.57, 2.57], "species O": [2.23]}, "height_over_the_clean_face's_outermost_heavy_atom_ang": -0.5, "binding_energy_eV": {"r²SCAN": 449.42, "HSE06": 449.47, "PBEsol": 449.28}, "shifts": [{"from": "the substrate's own line", "eV": {"r²SCAN": 0.21, "HSE06": 0.29, "PBEsol": 0.17}, "initial-state_part_in_r²SCAN_eV": 0.07, "final-state_part_in_r²SCAN_eV": 0.14}], "in_r²SCAN": {"bader_charge_without_and_with_the_hole_e": [1.03, 1.17], "correction_for_the_hole's_images_already_included_eV": 1.99}}, {"line": "P 2p3/2", "atom": "P6", "which_is": "surface P bonded to 3 In, and to O of the species", "atoms_like_it_with_itself": 2, "bond_lengths_ang": {"In": [2.53, 2.57, 2.59], "species O": [1.58]}, "height_over_the_clean_face's_outermost_heavy_atom_ang": -0.2, "binding_energy_eV": {"r²SCAN": 134.69, "HSE06": 134.7, "PBEsol": 134.78}, "shifts": [{"from": "the substrate's own line", "eV": {"r²SCAN": 1.37, "HSE06": 1.36, "PBEsol": 1.27}, "initial-state_part_in_r²SCAN_eV": 1.03, "final-state_part_in_r²SCAN_eV": 0.34}], "in_r²SCAN": {"bader_charge_without_and_with_the_hole_e": [0.4, 0.2], "correction_for_the_hole's_images_already_included_eV": 1.97}}], "agreement_of_the_functionals": {"shifts_whose_sign_they_agree_on": 6, "shifts_whose_sign_they_disagree_on": 0, "their_mean_span": "0.17 eV, or 5% of the shifts' mean size"}, "clean_face's_top_atoms'_binding_energies_in_r²SCAN_eV": ["P bonded to 3 In, 0.0 Å deep: 133.15", "In bonded to 3 P, 0.7 Å deep: 449.51"], "structure": {"about": "In Å, with z along the outward normal. The atoms with lines are numbered, and the rest of the species and the slab's nearest atoms follow.", "cell_ang": [[12.486, 0.0, 0.0], [0.0, 11.772, 0.0], [0.0, 0.0, 21.0]], "atoms": ["Ru1 0.00 0.00 0.00", "O2 0.00 -1.73 0.19", "O3 2.06 -0.21 -0.33", "In4 0.00 3.41 -1.83", "In5 0.00 -2.48 -1.91", "P6 -2.14 -1.07 -1.65", "O 0.00 1.65 -0.55", "O -2.06 -0.20 -0.33", "P 2.13 -1.07 -1.65", "P 0.00 -4.20 -3.75", "In -4.32 -2.29 -2.03", "P 0.00 1.83 -3.83", "P 2.05 4.85 -1.39", "P -2.05 4.85 -1.39", "In -2.07 0.38 -3.80", "In 4.32 -2.29 -2.03", "In 2.07 0.38 -3.80"]}, "run_times": ["the ground state of a slab in VASP, in PBEsol and then r²SCAN, with its answer to a field (65 atoms): 639 s on 16 vCPUs (AMD EPYC).", "the ground state of a slab in VASP, in PBEsol and then r²SCAN and then HSE06 (65 atoms): 1,445 s on 16 vCPUs (AMD EPYC).", "a core hole of a slab in VASP, in PBEsol and then r²SCAN, 6 runs (65 atoms): 394 to 588 s each on 16 vCPUs (AMD EPYC, Intel Xeon).", "a core hole of a slab in VASP, in PBEsol and then r²SCAN and then HSE06, 6 runs (65 atoms): 819 to 1,823 s each on 16 vCPUs (AMD EPYC, Intel Xeon)."]}